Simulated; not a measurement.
{"material": "amorphous SiO₂/largely crystalline HfO₂ with an oxide layer of 75% Ti and 25% Ga", "family": "dipole layers between amorphous silica and largely crystalline hafnia", "design": {"dopant": "Ga", "codopant": "Ti", "share": 75}, "added_cations_1e14_per_cm2": {"Ga": 1.81, "Ti": 5.44}, "method": "Learned potentials made this structure. NEP89 quenched the two films, and PET-MAD relaxed them, and then, with every mass set to 25 u, melted the middle of the stack at 5000 K, held it at 3200 K for 4.5 ps, cooled it to 1400 K in 9 ps and then to 100 K, and relaxed it. r²SCAN at 500 eV (PAW, Γ point, dipole correction) then relaxed it for up to 12 steps, towards 0.12 eV/Å. Atoms tagged 0 stayed where the potentials put them, and those tagged 2 moved as one body. The undoped stacks' and crystalline oxides' values were calculated beforehand in the DFT code, with the same PAW files. A threshold shift is the vacuum step of a blank, which is the same stack with a layer of HfO₂, less this stack's.", "check_against_measurements": "This method missed its check: for six elements, differences between mean shifts were 0.32 V off, where 0.25 was allowed and predicting no change gives 0.44. That supports a large change's direction, and not its size. The other quantities are unchecked. No measured shift was compared for Ga. Measured with Ti alone, in other stacks: about +0.25 V for 1 nm of its oxide (Maeng et al., Applied Physics Letters 96, 082905, 2010).", "limits": "There is no silicon channel, gate metal or fixed charge, and the layer was put at the interface by hand. The potentials have no explicit long-range electrostatics. PET-MAD's energies favour large dipoles more than r²SCAN's do, so it probably exaggerates differences between layers. The slab's free faces can set its gap. The melt's height is fixed by an assumed volume for each oxide, which the added thickness mostly repeats.", "note": "This is one small glass. Its step scatters from glass to glass by 0.6 to 1.2 V, depending on the layer, so only the mean of many is a prediction. A state's shares are as the DFT code divides it among the atoms, and another division would give other shares.", "zero_of_the_shifts": "The blank only adds HfO₂ to HfO₂, which should shift nothing, yet its vacuum step lies 0.26 ± 0.05 V from that of the stack with no layer, for an unknown cause. So the zero of these shifts is unsure by about that much, and those from the blank were mostly more negative than the measured ones.", "threshold_shift_of_all_cells_V": {"mean": 0.003, "standard_error": 0.065, "cells": 126, "mean_from_the_stack_with_no_layer": 0.259}, "r2SCAN": {"vacuum_step_hafnia_less_silica_eV": -1.661, "slab_gap_eV": 2.989, "highest_filled_state_shares": {"O": 0.94, "Si": 0.0, "Hf": 0.06, "Ga": 0.0, "Ti": 0.0}, "lowest_empty_state_shares": {"O": 0.23, "Si": 0.01, "Hf": 0.01, "Ga": 0.0, "Ti": 0.75}, "threshold_shift_V": 0.16, "largest_force_left_eV_per_angstrom": 0.304, "dopants": {"Ga": {"effective_coordination_number": 4.41, "oxygen_bond_angstrom": 1.924, "share_of_its_oxygens_on_Si": 0.38, "share_of_its_oxygens_on_Hf": 0.5}, "Ti": {"effective_coordination_number": 4.17, "oxygen_bond_angstrom": 1.857, "share_of_its_oxygens_on_Si": 0.64, "share_of_its_oxygens_on_Hf": 0.27}}, "Si_O_Si_bridges": 38, "oxygens_on_one_Si": 20, "O_O_bonds": 0}, "structure_from_the_learned_potentials": {"cell_angstrom": [10.5, 10.5, 29.0], "elements": "O Si O O O O Si O O O Si O O O Si O O Si O Si O Si O O O Si O Si Si O Si Si O O O O Si O O O O O Si O O O O O Si Si Si Si O O O O O O O O Si O O Si Si Si O O Si O Si O O Hf O Hf Hf Hf Hf O Hf O Hf Hf O O Hf O Hf O Hf O Hf O O Hf O O O Hf O Hf O O O O O O O O O O Hf O O O O O O O O O O O Hf Hf Hf O Hf O O Hf O O O O Hf O Hf O Hf O O O O O O O O O O Ga O O Ti Ti Ti O O Ti Ti O O Ga O Ti O", "tags": "01010000100110100100010101110100001000111101111011010101101111101001001111221122122112121211222211111221222112212122211112221221111212111222212111111111111111111111111", "positions_angstrom": [[2.121, 7.28, 5.287], [6.445, 8.704, 10.005], [10.264, 1.556, 8.022], [3.08, 1.388, 15.112], [2.691, 8.242, 7.776], [8.355, 8.876, 6.842], [4.831, 10.38, 6.171], [0.05, 10.174, 6.061], [5.645, 1.504, 11.181], [6.27, 8.581, 8.41], [0.687, 0.964, 6.798], [9.3, 10.093, 12.891], [1.544, 2.85, 9.934], [10.127, 7.461, 5.658], [8.301, 9.066, 12.16], [0.096, 8.623, 8.074], [5.405, 4.219, 6.437], [5.304, 6.041, 10.163], [1.073, 3.748, 7.627], [0.381, 2.865, 8.781], [3.674, 9.359, 5.592], [9.204, 3.446, 11.144], [3.021, 3.514, 5.764], [6.413, 7.167, 10.508], [0.8, 4.905, 5.303], [6.549, 4.287, 16.434], [7.058, 5.844, 16.487], [9.19, 3.104, 16.648], [0.868, 6.426, 5.871], [5.6, 4.918, 11.269], [1.425, 3.586, 6.052], [3.498, 0.993, 8.393], [4.831, 1.484, 5.697], [4.603, 10.494, 7.763], [5.139, 9.437, 10.568], [6.742, 6.724, 6.68], [9.913, 8.779, 6.612], [4.023, 2.496, 7.995], [3.409, 0.774, 9.976], [1.907, 5.133, 11.401], [7.744, 9.438, 10.658], [5.998, 3.346, 13.143], [6.857, 8.356, 6.924], [3.813, 6.577, 10.277], [7.042, 8.825, 13.172], [9.541, 3.368, 9.56], [4.564, 5.615, 13.626], [1.055, 6.288, 7.49], [2.421, 6.658, 11.059], [5.874, 4.926, 12.867], [1.317, 7.613, 8.379], [0.827, 6.824, 14.834], [0.813, 2.128, 5.649], [2.372, 3.912, 15.372], [2.126, 0.716, 7.541], [6.642, 0.956, 13.523], [2.625, 2.754, 12.389], [6.137, 9.443, 5.928], [8.777, 4.979, 11.377], [1.393, 7.315, 9.968], [6.615, 2.078, 12.351], [0.073, 3.238, 11.998], [2.723, 7.635, 12.316], [5.452, 5.758, 7.05], [4.533, 0.327, 11.062], [3.242, 7.932, 6.259], [4.287, 6.706, 6.443], [9.07, 7.653, 11.993], [4.372, 2.923, 6.452], [5.309, 5.519, 8.657], [1.577, 3.531, 11.432], [7.178, 5.716, 13.406], [4.052, 1.978, 19.075], [7.782, 5.882, 18.564], [2.516, 3.406, 21.692], [4.267, 4.82, 22.178], [3.917, 5.96, 18.766], [0.71, 5.667, 18.127], [4.266, 10.068, 22.191], [6.021, 5.932, 21.897], [5.97, 8.37, 19.616], [9.515, 3.403, 21.696], [0.766, 4.818, 22.178], [2.718, 8.769, 19.594], [4.397, 9.959, 20.018], [2.516, 0.68, 21.895], [9.273, 8.56, 19.661], [4.265, 8.694, 23.663], [0.601, 0.476, 18.157], [7.762, 3.445, 23.65], [4.444, 0.27, 17.805], [6.419, 3.946, 18.054], [9.517, 2.152, 23.28], [2.516, 8.654, 21.708], [4.263, 3.448, 23.649], [0.767, 10.066, 22.191], [0.738, 9.538, 19.959], [4.164, 7.374, 20.184], [1.782, 2.206, 17.589], [7.68, 10.444, 17.386], [4.188, 6.216, 16.711], [7.768, 4.818, 22.181], [0.766, 6.252, 23.709], [7.673, 9.769, 19.973], [4.267, 1.009, 23.708], [6.014, 3.408, 21.694], [6.014, 8.656, 21.708], [0.667, 4.503, 19.973], [7.944, 4.598, 20.066], [0.767, 1.008, 23.71], [0.769, 3.447, 23.648], [5.782, 0.025, 16.2], [2.517, 7.399, 23.287], [9.419, 4.286, 17.836], [7.772, 6.252, 23.711], [9.516, 0.675, 21.9], [6.018, 0.681, 21.897], [5.091, 8.283, 14.878], [2.063, 7.062, 18.731], [6.24, 1.016, 18.407], [9.517, 9.712, 17.996], [9.518, 5.93, 21.893], [9.515, 8.652, 21.706], [4.266, 6.253, 23.707], [9.383, 3.034, 19.678], [7.765, 10.066, 22.193], [6.017, 2.156, 23.278], [7.05, 8.528, 17.582], [2.395, 3.109, 19.497], [0.62, 1.865, 19.716], [2.492, 4.577, 18.127], [2.517, 2.157, 23.277], [7.784, 2.046, 20.096], [2.515, 5.932, 21.893], [4.256, 4.396, 20.028], [2.447, 10.189, 18.09], [5.988, 2.738, 19.609], [7.767, 1.007, 23.713], [9.518, 7.398, 23.287], [0.767, 8.694, 23.663], [6.018, 7.401, 23.289], [7.691, 7.278, 20.044], [7.762, 8.692, 23.664], [10.39, 5.992, 13.798], [2.466, 6.634, 14.727], [0.515, 6.242, 16.297], [1.075, 0.561, 13.549], [5.176, 3.961, 15.69], [9.147, 1.801, 17.684], [5.857, 6.527, 18.612], [9.649, 6.84, 18.637], [3.849, 7.466, 13.741], [3.868, 0.055, 12.513], [8.271, 10.18, 15.418], [2.721, 1.193, 13.353], [10.296, 10.095, 14.475], [6.6, 9.992, 14.533], [0.413, 8.416, 14.706], [8.043, 2.446, 11.674], [3.692, 5.033, 15.326], [1.551, 2.248, 15.832], [4.553, 8.718, 17.914], [7.761, 3.313, 15.925], [5.576, 7.576, 16.618], [0.511, 0.521, 16.062], [8.875, 6.078, 12.768], [10.368, 3.084, 15.596]]}, "structure_after_r2SCAN": {"cell_angstrom": [10.5, 10.5, 29.0], "elements": "O Si O O O O Si O O O Si O O O Si O O Si O Si O Si O O O Si O Si Si O Si Si O O O O Si O O O O O Si O O O O O Si Si Si Si O O O O O O O O Si O O Si Si Si O O Si O Si O O Hf O Hf Hf Hf Hf O Hf O Hf Hf O O Hf O Hf O Hf O Hf O O Hf O O O Hf O Hf O O O O O O O O O O Hf O O O O O O O O O O O Hf Hf Hf O Hf O O Hf O O O O Hf O Hf O Hf O O O O O O O O O O Ga O O Ti Ti Ti O O Ti Ti O O Ga O Ti O", "tags": "01010000100110100100010101110100001000111101111011010101101111101001001111221122122112121211222211111221222112212122211112221221111212111222212111111111111111111111111", "positions_angstrom": [[2.121, 7.28, 5.287], [6.286, 8.721, 10.011], [10.264, 1.556, 8.022], [2.88, 1.011, 15.548], [2.691, 8.242, 7.776], [8.355, 8.876, 6.842], [4.831, 10.38, 6.171], [0.05, 10.174, 6.061], [5.492, 1.512, 11.157], [6.27, 8.581, 8.41], [0.687, 0.964, 6.798], [9.157, 10.079, 12.83], [1.508, 2.826, 9.963], [10.127, 7.461, 5.658], [8.164, 9.038, 12.078], [0.096, 8.623, 8.074], [5.405, 4.219, 6.437], [5.172, 6.039, 10.152], [1.073, 3.748, 7.627], [0.381, 2.865, 8.781], [3.674, 9.359, 5.592], [9.1, 3.413, 11.107], [3.021, 3.514, 5.764], [6.244, 7.186, 10.547], [0.8, 4.905, 5.303], [5.955, 4.016, 16.354], [6.497, 5.546, 16.374], [8.596, 2.875, 16.552], [0.868, 6.426, 5.871], [5.362, 4.877, 11.242], [1.425, 3.586, 6.052], [3.498, 0.993, 8.393], [4.831, 1.484, 5.697], [4.603, 10.494, 7.763], [4.984, 9.444, 10.631], [6.742, 6.724, 6.68], [9.913, 8.779, 6.612], [4.023, 2.496, 7.995], [3.298, 0.76, 9.966], [1.828, 5.088, 11.413], [7.578, 9.495, 10.624], [5.909, 3.288, 13.111], [6.857, 8.356, 6.924], [3.671, 6.567, 10.196], [6.922, 8.685, 13.082], [9.525, 3.376, 9.542], [4.23, 5.377, 13.604], [1.055, 6.288, 7.49], [2.296, 6.612, 11.017], [5.613, 4.847, 12.837], [1.317, 7.613, 8.379], [0.424, 6.66, 14.725], [0.813, 2.128, 5.649], [1.931, 3.417, 15.038], [2.126, 0.716, 7.541], [6.556, 0.863, 13.408], [2.518, 2.702, 12.448], [6.137, 9.443, 5.928], [8.508, 4.897, 11.324], [1.272, 7.285, 9.956], [6.527, 2.03, 12.293], [-0.04, 3.249, 11.989], [2.559, 7.6, 12.265], [5.452, 5.758, 7.05], [4.366, 0.348, 11.106], [3.242, 7.932, 6.259], [4.287, 6.706, 6.443], [8.954, 7.652, 11.828], [4.372, 2.923, 6.452], [5.309, 5.519, 8.657], [1.488, 3.493, 11.46], [6.836, 5.766, 13.34], [3.343, 1.798, 18.841], [7.111, 5.709, 18.44], [1.836, 3.199, 21.569], [3.586, 4.614, 22.055], [3.266, 5.763, 18.602], [0.073, 5.519, 18.025], [3.586, 9.861, 22.068], [5.34, 5.726, 21.774], [5.287, 8.276, 19.464], [8.835, 3.196, 21.573], [0.086, 4.611, 22.055], [2.087, 8.622, 19.466], [3.719, 9.74, 19.975], [1.836, 0.474, 21.772], [8.58, 8.355, 19.541], [3.585, 8.487, 23.54], [-0.036, 0.289, 18.172], [7.082, 3.238, 23.528], [3.724, 0.224, 17.306], [5.737, 3.754, 17.972], [8.837, 1.945, 23.157], [1.835, 8.447, 21.585], [3.582, 3.242, 23.526], [0.087, 9.859, 22.068], [0.082, 9.36, 19.863], [3.526, 7.194, 19.985], [1.015, 2.071, 17.491], [7.079, 10.296, 17.288], [3.593, 5.942, 16.534], [7.088, 4.611, 22.058], [0.085, 6.045, 23.586], [6.998, 9.602, 19.857], [3.586, 0.802, 23.585], [5.333, 3.201, 21.571], [5.333, 8.449, 21.585], [0.016, 4.344, 19.848], [7.319, 4.432, 19.936], [0.086, 0.801, 23.587], [0.089, 3.24, 23.526], [5.412, -0.146, 15.933], [1.836, 7.192, 23.164], [8.819, 4.08, 17.689], [7.091, 6.045, 23.588], [8.836, 0.468, 21.777], [5.338, 0.474, 21.774], [4.743, 8.043, 14.783], [1.431, 6.888, 18.6], [5.506, 0.835, 18.168], [8.894, 9.534, 17.936], [8.837, 5.724, 21.77], [8.834, 8.445, 21.583], [3.586, 6.046, 23.584], [8.712, 2.861, 19.562], [7.084, 9.859, 22.07], [5.336, 1.949, 23.155], [6.484, 8.374, 17.485], [1.729, 2.941, 19.356], [-0.031, 1.7, 19.682], [1.826, 4.397, 17.95], [1.837, 1.95, 23.154], [7.103, 1.85, 19.89], [1.835, 5.726, 21.77], [3.559, 4.206, 19.89], [1.814, 10.047, 17.998], [5.27, 2.471, 19.458], [7.086, 0.8, 23.59], [8.838, 7.192, 23.164], [0.086, 8.487, 23.54], [5.338, 7.194, 23.166], [6.978, 7.103, 19.906], [7.081, 8.486, 23.542], [9.946, 5.889, 13.698], [2.017, 6.322, 14.515], [0.056, 6.11, 16.175], [0.919, 0.778, 13.837], [4.595, 3.642, 15.587], [8.566, 1.587, 17.594], [5.188, 6.434, 18.372], [8.975, 6.656, 18.496], [3.519, 7.214, 13.726], [3.658, 0.18, 12.585], [7.942, 9.998, 15.366], [2.642, 1.284, 13.627], [10.052, 9.975, 14.436], [6.377, 9.868, 14.398], [0.178, 8.295, 14.59], [7.957, 2.364, 11.601], [3.164, 4.724, 15.174], [0.903, 1.975, 15.721], [3.946, 8.674, 17.671], [7.14, 2.999, 15.874], [4.987, 7.437, 16.546], [-0.03, 0.259, 16.065], [8.504, 6.106, 12.625], [9.762, 2.822, 15.47]]}, "run_times": ["melt and quench of 2 cells with the learned potential PET-MAD, 64 runs (167 atoms): 2,525 to 5,817 s each on 4 vCPUs (AMD EPYC, Intel Xeon).", "r²SCAN relaxation, 128 runs (167 atoms): 104 to 1,191 s each on 16 vCPUs (AMD EPYC, Intel Xeon).", "HSE06 single point, 4 runs (167 atoms): 773 to 1,158 s each on 16 vCPUs (Intel Xeon)."]}